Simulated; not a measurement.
{"formula": "FeNi3", "space_group": "P-6m2", "property": "relaxed structure and formation energy", "method": {"name": "r²SCAN", "program": "dft", "known_error": "On magnetic metals in our tests, it missed measured formation enthalpies by 0.08 eV per atom and volumes by 2% on average. Its competing phases and elements may have used any of our builds. Put on one zero, their energies agreed within 0.13 meV per atom in nine of ten, but about one magnetic run in fifty ended in another state."}, "notes": ["A learned potential took the relaxation's first steps, and DFT finished it. No distortion of lower symmetry was looked for, except any that an order of spins or orbitals brings, so the crystal may be unstable against one.", "The hull is built from a list of measured and predicted phases of these elements, in the same method. Most of those were relaxed by a learned potential and then loosely by DFT, which in a few left the potential's cell as it was.", "In our tests the cohesive energies of 22 transition metals missed by 0.4 eV per atom on average, and a compound carries its elements' errors in proportion.", "The states at the Fermi level are averaged over about 0.1 eV.", "A label such as Ni1 counts that element's sites, in the structure's order.", "The formation energy is relative to ferromagnetic bcc Fe and ferromagnetic fcc Ni.", "r²SCAN puts the magnetic metals Cr, Fe and Co too low in energy beside many of their compounds, so one that has been made can seem unstable, most of all where that element is among its competing phases. In our tests, the formation energies of CoSb, Co₂P, Zr₂Co, HfCo₂, FeGe, FeSi and Cr₃Si lay about 0.1 to 0.2 eV per atom above measured ones, but those of Pt's alloys with Cr or Fe (CrPt₃, FePt, FePt₃ and Fe₃Pt) lay about as far below.", "r²SCAN can give a metal moments that are too large, or that the real one lacks, and can choose the wrong order."], "values": {"formation_energy_eV_per_atom": -0.003, "energy_above_hull_meV_per_atom": 127, "cohesive_energy_eV_per_atom": 4.66, "band_gap_eV": 0.0, "states_at_fermi_level_per_eV_per_atom": 0.75, "unenhanced_sommerfeld_coefficient_mJ_per_K2_per_mol_of_atoms": 1.77, "density_g_per_cm3": 8.87, "volume_Å3_per_atom": 10.85, "magnetic_order": "ferromagnetic", "kind_of_order_is_decided_in_this_method": true, "net_moment_μB_per_formula_unit": 4.97, "dimensions_of_bonding": 3, "is_polar": false, "nearest_neighbours_Å": {"Fe–Fe": 2.48, "Ni–Ni": 2.48}, "neighbours": {"Fe": "6 Fe at 2.48 Å and 6 Ni at 2.50 Å [anticuboctahedron]", "Ni1": "12 Ni at 2.48 Å [anticuboctahedron]", "Ni2": "9 Ni at 2.48 Å and 3 Fe at 2.50 Å [anticuboctahedron]"}, "lowest_mixture_of_other_formulas": [{"formula": "Fe3Ni7", "space_group": "C2/m", "share_of_atoms": 0.625, "formation_energy_eV_per_atom": -0.11, "structure_is_from": "Alexandria"}, {"formula": "FeNi5", "space_group": "Cmmm", "share_of_atoms": 0.375, "formation_energy_eV_per_atom": -0.085, "structure_is_from": "Alexandria"}], "energy_above_that_mixture_meV_per_atom": 98}, "measured": ["Measured on Ni3Fe (Cu3Au type, Pm-3m): saturation moment per atom 1.2 μB (ordered, approximate).", "Measured on Ni3Fe (Pm-3m): saturation moment per atom 1.183 μB (magnetic induction).", "Measured on FeNi3 (Pm-3m): volume 11.14 Å³/atom (diffraction)."], "structure": {"cell": {"a": 2.482, "c": 8.137}, "sites": [["Fe", "1a", 0, 0, 0], ["Ni", "1b", 0, 0, 0.5], ["Ni", "2h", "1/3", "2/3", 0.251]], "relaxed_in": "r²SCAN", "before_relaxation": {"source": "a calculated one from the Alexandria database", "space_group": "P-6m2", "cell": {"a": 2.507, "c": 8.171}, "sites": [["Fe", "1a", 0, 0, 0], ["Ni", "1b", 0, 0, 0.5], ["Ni", "2h", "1/3", "2/3", 0.2494]]}}, "notes_on_the_results": {"notes": ["The crystal lies 127 meV per atom above another structure of this formula, a measured one (COD 9013941) in space group Pm-3m. That structure has a formation energy of −0.130 eV per atom and 10.8 Å³ per atom, and is listed with 4 atoms in its primitive cell. On its own mesh of k-points, that structure's gap is zero in r²SCAN."]}, "run_times": {"relaxation_and_ground_state": ["The learned potential PET-OMat, first guess at the structure, which DFT may not use (4 atoms): 10 s on 4 vCPUs (AMD EPYC).", "r²SCAN single point, 10 runs: from 4 s (4 atoms, 1,280 k-points, light settings) to 21 s (8 atoms, 1,200 k-points, spin-polarised) on 4 vCPUs (AMD EPYC), summing to 1.9 min.", "r²SCAN single point, 4 runs (16 atoms, spin-polarised): from 18 s (320 k-points, light settings) to 49 s (512 k-points, light settings) on 16 vCPUs (AMD EPYC), summing to 2.1 min.", "r²SCAN relaxation (4 atoms, 1,125 k-points, spin-polarised, 6 steps): 17 s on 4 vCPUs (AMD EPYC).", "r²SCAN relaxation, 5 runs (spin-polarised): from 14 s (8 atoms, 675 k-points, 5 steps) to 73 s (16 atoms, 800 k-points, 5 steps) on 16 vCPUs (AMD EPYC), summing to 2.8 min.", "r²SCAN single point (8 atoms, 972 k-points, spin-polarised, light settings): 27 s on 16 vCPUs (AMD EPYC).", "r²SCAN single point with band energies (4 atoms, 5,832 k-points, bands at 358 k-points, spin-polarised): 22 s on 16 vCPUs (AMD EPYC).", "Together these used 1.7 vCPU-hours."]}}